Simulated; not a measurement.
{"formula": "Li4MgN3H3", "space_group": "Imm2", "property": "spin–orbit splittings at the band edges", "method": {"name": "r²SCAN with spin–orbit coupling", "program": "dft", "known_error": "In our tests on 11 semiconductors with no atom heavier than tellurium, r²SCAN's split-off energies were typically 5% under the measured ones (in Carrier and Wei, arXiv:cond-mat/0403409), while its gaps are usually too narrow, and its spin splittings have had only one test against measurement (Sakano et al., arXiv:1205.3005)."}, "notes": ["The bands, and so the gap, were made self-consistent with spin–orbit coupling, with no atom moved.", "The remaining notes are on the crystal's structure and ground state.", "The gap in r²SCAN is typically 20 to 30% too narrow, by our tests."], "structure": {"cell": {"a": 3.647, "b": 10.578, "c": 4.727}, "sites": [["Li", "4d", 0, 0.3203, -0.0026], ["Li", "4d", 0, 0.3268, 0.5], ["Mg", "2a", 0, 0, 0.0256], ["N", "2b", 0, 0.5, 0.7309], ["N", "4d", 0, 0.1668, 0.7633], ["H", "2b", 0, 0.5, 0.9469], ["H", "4d", 0, 0.1061, 0.5934]], "relaxed_in": "r²SCAN", "starting_structure": "a calculated one from the Materials Project"}, "values": {"r²SCAN_gap_without_the_coupling_eV": 3.35, "r²SCAN_gap_with_the_coupling_eV": 3.35, "valence_top_at": "Γ", "conduction_bottom_at": "Γ", "valence_spin_splitting_meV": 0, "valence_spin_splitting_coefficient_α_eV_Å": "under 0.05", "conduction_spin_splitting_meV": 0, "conduction_spin_splitting_coefficient_α_eV_Å": "under 0.05"}, "ground_state": {"method": "r²SCAN", "program": "dft", "energy_above_hull_meV_per_atom": 0, "magnetic_order": "none"}, "notes_on_the_results": {"notes": ["Without the coupling, neither edge is a threefold level that lies clear of the other bands, so no split-off energy is given.", "Spins at the valence edge: the band's two branches lie within 1 meV of each other. Near Γ they have no splitting that is linear in k, or one with a coefficient under 0.05 eV Å.", "Spins at the conduction edge: the band's two branches lie within 1 meV of each other. Near Γ they have no splitting that is linear in k, or one with a coefficient under 0.05 eV Å."]}, "run_times": {"this_property": ["r²SCAN+SOC single point with band energies (11 atoms, 120 k-points, with a search for the band edges over many further k-points): 5 s on 16 vCPUs (AMD EPYC)."]}}